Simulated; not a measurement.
{"material": "amorphous Si₀.₈Nb₀.₂O₂.₁ on 4H-SiC", "family": "amorphous insulators on GaN and silicon carbide", "design": {"channel": "4H-SiC", "host": "Si", "guest": "Nb", "share": 0.2, "nitrogen": 0}, "what": "one periodic stack of amorphous Si₀.₈Nb₀.₂O₂.₁ and 4H-SiC(0001), with two interfaces", "formula": "Nb6C120H24O75Si144", "method": "Quenched from the melt with the learned potential PET-MAD, and partly relaxed in r²SCAN with the channel's inner planes held. The barriers use this stack's line-up, HSE06 edges for the channel, and dielectric-dependent PBE0 edges for the vibrating glass. The channel is two mirrored halves, whose backs are capped with hydrogen and face each other across a gap.", "check_against_measurements": {"summary": "Barriers for holes were compared with 18 photoemission values from three groups, mostly of simple oxides on GaN. A change of insulator within one group's values was 0.63 eV off, against 1.03 eV for predicting no change, but among the metal oxides alone it was hardly better than predicting no change. Barriers for electrons failed the same check (1.6 eV off, no better than no change), and oxynitrides, the interface's own dipole and the other properties are unchecked.", "properties": {"barrier for holes": {"bar": "missed, with an error in a change of 0.63 eV, where 0.5 was allowed and predicting no change gives 1.03", "least_change_taken_as_resolved": "0.65 eV"}}, "failed": {"barrier for electrons": "an error in a change of 1.63 eV, against a bar of 0.50 and 1.60 for predicting no change"}}, "known_limit": "Against 12 measured cases on GaN and SiC, ten of this method's conduction edges were within about 0.8 eV, as often high as low. MgO's was about 3 eV too low, and that of an oxide of Al and Ti 1.5 eV too high. So a change in the barrier for electrons between insulators was no better than predicting none.", "caveats": ["By our own rule, a cell is partly crystallised if its cations' strongest Bragg peak is over half a perfect crystal's. Glassy ones have 0.15 to 0.4 of it, and some lie between.", "The hybrid's gaps of these glasses can miss those of real films by about 2 eV either way. Silica's is 9.9 eV against a measured 8.9 (Afanas'ev and Stesmans, 2000), and MgO's barriers on GaN are 2.3 eV for holes and 0.1 for electrons, against a measured 1.2 and 2.8 (Supardan and colleagues, 2019)."], "against_photoemission": "This very pair wasn't compared. In the check's SiO₂ on 4H-SiC, the insulator's conduction edge over the channel's valence edge is 0.13 eV above one group's measured value, and the barrier for holes is 0.88 eV above one group's measured value. This design may miss by another amount.", "quench_ps": 13.8, "partly_crystallised": false, "strongest_bragg_peak_of_the_cations": 0.237, "barriers_ev": {"electrons": 1.881, "holes": 2.518}, "r2scan_gap_at_one_k_point_ev": 2.706, "largest_force_left_ev_angstrom": 0.119, "structure_from_learned_potential": {"lattice_angstrom": [[9.228, 5.328, 0.0], [-9.228, 5.328, 0.0], [0.0, 0.0, 44.785]], "sites_fractional": [["Si", 0.0027, 0.5032, 0.6127], ["Si", 0.1656, 0.8282, 0.6134], ["Si", 0.9976, 0.0039, 0.6119], ["Si", 0.1636, 0.3331, 0.6117], ["Si", 0.3362, 0.6704, 0.6109], ["Si", 0.3284, 0.1606, 0.6118], ["Si", 0.4972, 0.4974, 0.6117], ["Si", 0.6631, 0.8335, 0.6108], ["Si", 0.4998, 0.9988, 0.61], ["Si", 0.6625, 0.3375, 0.6133], ["Si", 0.8315, 0.6722, 0.612], ["Si", 0.8309, 0.169, 0.6104], ["C", 0.1672, 0.6664, 0.5976], ["C", 0.3301, 0.9959, 0.5983], ["C", 0.1656, 0.1674, 0.5978], ["C", 0.3313, 0.4997, 0.5989], ["C", 0.4999, 0.8338, 0.5956], ["C", 0.4955, 0.3303, 0.598], ["C", 0.6635, 0.6661, 0.5978], ["C", 0.8307, 0.0004, 0.5974], ["C", 0.6651, 0.1713, 0.5987], ["C", 0.8331, 0.5028, 0.5996], ["C", 0.0017, 0.837, 0.5993], ["C", 0.999, 0.3359, 0.5975], ["Si", 0.1668, 0.6668, 0.5556], ["Si", 0.3322, 0.9987, 0.5558], ["Si", 0.1665, 0.1668, 0.5556], ["Si", 0.3328, 0.4998, 0.5559], ["Si", 0.4999, 0.8332, 0.5546], ["Si", 0.4992, 0.3325, 0.5557], ["Si", 0.666, 0.6664, 0.5556], ["Si", 0.8328, 0.9999, 0.5554], ["Si", 0.6665, 0.168, 0.5558], ["Si", 0.8332, 0.5003, 0.5563], ["Si", 0.0007, 0.8342, 0.5562], ["Si", 0.0001, 0.3342, 0.5555], ["C", 0.1667, 0.5, 0.5418], ["C", 0.3333, 0.8333, 0.5418], ["C", 0.1667, 1.0, 0.5418], ["C", 0.3333, 0.3333, 0.5418], ["C", 0.5, 0.6667, 0.5418], ["C", 0.5, 0.1667, 0.5418], ["C", 0.6667, 0.5, 0.5418], ["C", 0.8333, 0.8333, 0.5418], ["C", 0.6667, 1.0, 0.5418], ["C", 0.8333, 0.3333, 0.5418], ["C", 0.0, 0.6667, 0.5418], ["C", 0.0, 0.1667, 0.5418], ["Si", 0.1667, 0.5, 0.4995], ["Si", 0.3333, 0.8333, 0.4995], ["Si", 0.1667, 1.0, 0.4995], ["Si", 0.3333, 0.3333, 0.4995], ["Si", 0.5, 0.6667, 0.4995], ["Si", 0.5, 0.1667, 0.4995], ["Si", 0.6667, 0.5, 0.4995], ["Si", 0.8333, 0.8333, 0.4995], ["Si", 0.6667, 1.0, 0.4995], ["Si", 0.8333, 0.3333, 0.4995], ["Si", 0.0, 0.6667, 0.4995], ["Si", 0.0, 0.1667, 0.4995], ["C", 0.1667, 0.6667, 0.4854], ["C", 0.3333, 0.0, 0.4854], ["C", 0.1667, 0.1667, 0.4854], ["C", 0.3333, 0.5, 0.4854], ["C", 0.5, 0.8333, 0.4854], ["C", 0.5, 0.3333, 0.4854], ["C", 0.6667, 0.6667, 0.4854], ["C", 0.8333, 0.0, 0.4854], ["C", 0.6667, 0.1667, 0.4854], ["C", 0.8333, 0.5, 0.4854], ["C", 0.0, 0.8333, 0.4854], ["C", 0.0, 0.3333, 0.4854], ["Si", 0.1667, 0.6667, 0.4432], ["Si", 0.3333, 0.0, 0.4432], ["Si", 0.1667, 0.1667, 0.4432], ["Si", 0.3333, 0.5, 0.4432], ["Si", 0.5, 0.8333, 0.4432], ["Si", 0.5, 0.3333, 0.4432], ["Si", 0.6667, 0.6667, 0.4432], ["Si", 0.8333, 0.0, 0.4432], ["Si", 0.6667, 0.1667, 0.4432], ["Si", 0.8333, 0.5, 0.4432], ["Si", 0.0, 0.8333, 0.4432], ["Si", 0.0, 0.3333, 0.4432], ["C", 1.0, 0.5, 0.4293], ["C", 0.1667, 0.8333, 0.4293], ["C", 0.0, 0.0, 0.4293], ["C", 0.1667, 0.3333, 0.4293], ["C", 0.3333, 0.6667, 0.4293], ["C", 0.3333, 0.1667, 0.4293], ["C", 0.5, 0.5, 0.4293], ["C", 0.6667, 0.8333, 0.4293], ["C", 0.5, 1.0, 0.4293], ["C", 0.6667, 0.3333, 0.4293], ["C", 0.8333, 0.6667, 0.4293], ["C", 0.8333, 0.1667, 0.4293], ["Si", 1.0, 0.5, 0.387], ["Si", 0.1667, 0.8333, 0.387], ["Si", 0.0, 0.0, 0.387], ["Si", 0.1667, 0.3333, 0.387], ["Si", 0.3333, 0.6667, 0.387], ["Si", 0.3333, 0.1667, 0.387], ["Si", 0.5, 0.5, 0.387], ["Si", 0.6667, 0.8333, 0.387], ["Si", 0.5, 1.0, 0.387], ["Si", 0.6667, 0.3333, 0.387], ["Si", 0.8333, 0.6667, 0.387], ["Si", 0.8333, 0.1667, 0.387], ["C", 0.1667, 0.6667, 0.3729], ["C", 0.3333, 0.0, 0.3729], ["C", 0.1667, 0.1667, 0.3729], ["C", 0.3333, 0.5, 0.3729], ["C", 0.5, 0.8333, 0.3729], ["C", 0.5, 0.3333, 0.3729], ["C", 0.6667, 0.6667, 0.3729], ["C", 0.8333, 0.0, 0.3729], ["C", 0.6667, 0.1667, 0.3729], ["C", 0.8333, 0.5, 0.3729], ["C", 0.0, 0.8333, 0.3729], ["C", 0.0, 0.3333, 0.3729], ["H", 0.1667, 0.6667, 0.349], ["H", 0.3333, 0.0, 0.349], ["H", 0.1667, 0.1667, 0.349], ["H", 0.3333, 0.5, 0.349], ["H", 0.5, 0.8333, 0.349], ["H", 0.5, 0.3333, 0.349], ["H", 0.6667, 0.6667, 0.349], ["H", 0.8333, 0.0, 0.349], ["H", 0.6667, 0.1667, 0.349], ["H", 0.8333, 0.5, 0.349], ["H", 0.0, 0.8333, 0.349], ["H", 0.0, 0.3333, 0.349], ["Si", 0.0034, 0.5023, 0.0024], ["Si", 0.1675, 0.8412, 0.9983], ["Si", 0.0011, 0.0055, 0.0003], ["Si", 0.1619, 0.3311, 0.9988], ["Si", 0.3385, 0.6704, 0.0003], ["Si", 0.3326, 0.1746, 0.9996], ["Si", 0.5003, 0.5038, 0.9989], ["Si", 0.6725, 0.8347, 0.0018], ["Si", 0.5, 0.9977, 0.9996], ["Si", 0.6738, 0.3392, 0.9991], ["Si", 0.8374, 0.6656, 0.9997], ["Si", 0.8334, 0.1664, 0.0016], ["C", 0.1713, 0.6737, 0.0131], ["C", 0.3352, 0.0052, 0.0126], ["C", 0.1672, 0.17, 0.0147], ["C", 0.3312, 0.4992, 0.0128], ["C", 0.5039, 0.8349, 0.0149], ["C", 0.5041, 0.3377, 0.0125], ["C", 0.6693, 0.6656, 0.0137], ["C", 0.8348, 0.0019, 0.0155], ["C", 0.6654, 0.1677, 0.0128], ["C", 0.8359, 0.5016, 0.0156], ["C", 0.0003, 0.836, 0.0131], ["C", 0.0003, 0.3339, 0.0148], ["Si", 0.1677, 0.6686, 0.0559], ["Si", 0.3334, 0.0009, 0.0556], ["Si", 0.1667, 0.1674, 0.0564], ["Si", 0.3326, 0.4994, 0.0557], ["Si", 0.5007, 0.8337, 0.0566], ["Si", 0.5009, 0.3343, 0.0556], ["Si", 0.6671, 0.6659, 0.0561], ["Si", 0.8337, 0.0003, 0.0569], ["Si", 0.6661, 0.1669, 0.0559], ["Si", 0.8332, 0.5001, 0.0568], ["Si", 0.0, 0.8336, 0.0558], ["Si", 0.0003, 0.3331, 0.0566], ["C", 0.1667, 0.5, 0.0702], ["C", 0.3333, 0.8333, 0.0702], ["C", 0.1667, 1.0, 0.0702], ["C", 0.3333, 0.3333, 0.0702], ["C", 0.5, 0.6667, 0.0702], ["C", 0.5, 0.1667, 0.0702], ["C", 0.6667, 0.5, 0.0702], ["C", 0.8333, 0.8333, 0.0702], ["C", 0.6667, 1.0, 0.0702], ["C", 0.8333, 0.3333, 0.0702], ["C", 0.0, 0.6667, 0.0702], ["C", 0.0, 0.1667, 0.0702], ["Si", 0.1667, 0.5, 0.1124], ["Si", 0.3333, 0.8333, 0.1124], ["Si", 0.1667, 1.0, 0.1124], ["Si", 0.3333, 0.3333, 0.1124], ["Si", 0.5, 0.6667, 0.1124], ["Si", 0.5, 0.1667, 0.1124], ["Si", 0.6667, 0.5, 0.1124], ["Si", 0.8333, 0.8333, 0.1124], ["Si", 0.6667, 1.0, 0.1124], ["Si", 0.8333, 0.3333, 0.1124], ["Si", 0.0, 0.6667, 0.1124], ["Si", 0.0, 0.1667, 0.1124], ["C", 0.1667, 0.6667, 0.1265], ["C", 0.3333, 0.0, 0.1265], ["C", 0.1667, 0.1667, 0.1265], ["C", 0.3333, 0.5, 0.1265], ["C", 0.5, 0.8333, 0.1265], ["C", 0.5, 0.3333, 0.1265], ["C", 0.6667, 0.6667, 0.1265], ["C", 0.8333, 0.0, 0.1265], ["C", 0.6667, 0.1667, 0.1265], ["C", 0.8333, 0.5, 0.1265], ["C", 0.0, 0.8333, 0.1265], ["C", 0.0, 0.3333, 0.1265], ["Si", 0.1667, 0.6667, 0.1687], ["Si", 0.3333, 0.0, 0.1687], ["Si", 0.1667, 0.1667, 0.1687], ["Si", 0.3333, 0.5, 0.1687], ["Si", 0.5, 0.8333, 0.1687], ["Si", 0.5, 0.3333, 0.1687], ["Si", 0.6667, 0.6667, 0.1687], ["Si", 0.8333, 0.0, 0.1687], ["Si", 0.6667, 0.1667, 0.1687], ["Si", 0.8333, 0.5, 0.1687], ["Si", 0.0, 0.8333, 0.1687], ["Si", 0.0, 0.3333, 0.1687], ["C", 1.0, 0.5, 0.1826], ["C", 0.1667, 0.8333, 0.1826], ["C", 0.0, 0.0, 0.1826], ["C", 0.1667, 0.3333, 0.1826], ["C", 0.3333, 0.6667, 0.1826], ["C", 0.3333, 0.1667, 0.1826], ["C", 0.5, 0.5, 0.1826], ["C", 0.6667, 0.8333, 0.1826], ["C", 0.5, 1.0, 0.1826], ["C", 0.6667, 0.3333, 0.1826], ["C", 0.8333, 0.6667, 0.1826], ["C", 0.8333, 0.1667, 0.1826], ["Si", 1.0, 0.5, 0.2249], ["Si", 0.1667, 0.8333, 0.2249], ["Si", 0.0, 0.0, 0.2249], ["Si", 0.1667, 0.3333, 0.2249], ["Si", 0.3333, 0.6667, 0.2249], ["Si", 0.3333, 0.1667, 0.2249], ["Si", 0.5, 0.5, 0.2249], ["Si", 0.6667, 0.8333, 0.2249], ["Si", 0.5, 1.0, 0.2249], ["Si", 0.6667, 0.3333, 0.2249], ["Si", 0.8333, 0.6667, 0.2249], ["Si", 0.8333, 0.1667, 0.2249], ["C", 0.1667, 0.6667, 0.239], ["C", 0.3333, 0.0, 0.239], ["C", 0.1667, 0.1667, 0.239], ["C", 0.3333, 0.5, 0.239], ["C", 0.5, 0.8333, 0.239], ["C", 0.5, 0.3333, 0.239], ["C", 0.6667, 0.6667, 0.239], ["C", 0.8333, 0.0, 0.239], ["C", 0.6667, 0.1667, 0.239], ["C", 0.8333, 0.5, 0.239], ["C", 0.0, 0.8333, 0.239], ["C", 0.0, 0.3333, 0.239], ["H", 0.1667, 0.6667, 0.2629], ["H", 0.3333, 0.0, 0.2629], ["H", 0.1667, 0.1667, 0.2629], ["H", 0.3333, 0.5, 0.2629], ["H", 0.5, 0.8333, 0.2629], ["H", 0.5, 0.3333, 0.2629], ["H", 0.6667, 0.6667, 0.2629], ["H", 0.8333, 0.0, 0.2629], ["H", 0.6667, 0.1667, 0.2629], ["H", 0.8333, 0.5, 0.2629], ["H", 0.0, 0.8333, 0.2629], ["H", 0.0, 0.3333, 0.2629], ["O", 0.9567, 0.9548, 0.8676], ["Si", 0.4657, 0.9605, 0.7167], ["O", 0.3996, 0.2003, 0.8132], ["O", 0.3598, 0.6856, 0.9641], ["Si", 0.5666, 0.4179, 0.6711], ["O", 0.8261, 0.6943, 0.6477], ["Si", 0.5026, 0.8396, 0.6607], ["Si", 0.2204, 0.8988, 0.9275], ["O", 0.6098, 0.8159, 0.747], ["O", 0.4143, 0.5852, 0.842], ["O", 0.5836, 0.6018, 0.7871], ["Si", 0.8274, 0.6818, 0.6837], ["O", 0.9998, 0.0257, 0.9647], ["O", 0.6598, 0.5345, 0.8377], ["O", 0.837, 0.1585, 0.965], ["O", 0.1869, 0.6499, 0.6991], ["Si", 0.8597, 0.5051, 0.9501], ["Nb", 0.9936, 0.0128, 0.714], ["Nb", 0.4823, 0.6911, 0.7704], ["Si", 0.7083, 0.188, 0.7576], ["O", 0.6478, 0.352, 0.6499], ["O", 0.4, 0.8129, 0.8678], ["O", 0.5555, 0.8436, 0.9199], ["O", 0.4544, 0.8091, 0.7983], ["Si", 0.8936, 0.3874, 0.8917], ["O", 0.8174, 0.135, 0.7685], ["Si", 0.9133, 0.5109, 0.7731], ["Si", 0.4952, 0.5206, 0.9267], ["O", 0.92, 0.2701, 0.9103], ["O", 0.3928, 0.0275, 0.6947], ["Nb", 0.3571, 0.8469, 0.8288], ["O", 0.6772, 0.8301, 0.8629], ["O", 0.1796, 0.0704, 0.7008], ["Si", 0.8258, 0.9124, 0.8438], ["Nb", 0.976, 0.1353, 0.7917], ["O", 0.1018, 0.3145, 0.7919], ["O", 0.138, 0.3135, 0.6484], ["O", 0.1655, 0.8622, 0.962], ["O", 0.8033, 0.3662, 0.7537], ["O", 0.2951, 0.803, 0.9212], ["O", 0.2985, 0.5975, 0.7489], ["O", 0.6436, 0.8338, 0.6475], ["O", 0.9972, 0.035, 0.7529], ["O", 0.9702, 0.462, 0.8021], ["Si", 0.3244, 0.2013, 0.9281], ["O", 0.6554, 0.6669, 0.9182], ["O", 0.5698, 0.1449, 0.779], ["O", 0.187, 0.6593, 0.8308], ["O", 0.0573, 0.6203, 0.7526], ["O", 0.5058, 0.9819, 0.646], ["Si", 0.2401, 0.0724, 0.8238], ["O", 0.0953, 0.8764, 0.904], ["O", 0.3592, 0.6941, 0.6473], ["O", 0.8487, 0.6448, 0.963], ["O", 0.2334, 0.9185, 0.8167], ["O", 0.4965, 0.4853, 0.6481], ["O", 0.1317, 0.312, 0.9623], ["O", 0.6758, 0.5444, 0.6933], ["Si", 0.6975, 0.8308, 0.9301], ["O", 0.9907, 0.03, 0.6484], ["Si", 0.5417, 0.1803, 0.8124], ["O", 0.847, 0.1756, 0.647], ["O", 0.7065, 0.3642, 0.9625], ["O", 0.6883, 0.3248, 0.8212], ["O", 0.5022, 0.8566, 0.6957], ["O", 0.3894, 0.5549, 0.9069], ["Si", 0.3345, 0.13, 0.6838], ["O", 0.5084, 0.0465, 0.8341], ["O", 0.7371, 0.3525, 0.8767], ["O", 0.9689, 0.1604, 0.6963], ["O", 0.2341, 0.0842, 0.8604], ["O", 0.8155, 0.801, 0.8173], ["Si", 0.0258, 0.5314, 0.835], ["O", 0.1581, 0.8019, 0.6501], ["O", 0.9084, 0.5797, 0.8448], ["O", 0.4452, 0.2968, 0.6925], ["O", 0.3203, 0.2, 0.9641], ["O", 0.96, 0.6578, 0.6916], ["O", 0.4901, 0.9716, 0.9632], ["O", 0.0212, 0.5194, 0.6493], ["Si", 0.2123, 0.6761, 0.7356], ["O", 0.3335, 0.8515, 0.739], ["O", 0.0104, 0.4308, 0.8642], ["O", 0.8269, 0.5943, 0.7848], ["Nb", 0.4799, 0.6915, 0.8731], ["O", 0.494, 0.5132, 0.9627], ["O", 0.9949, 0.5013, 0.9662], ["Si", 0.4272, 0.8259, 0.9422], ["Si", 0.9879, 0.1758, 0.6605], ["O", 0.8569, 0.0609, 0.8278], ["O", 0.1585, 0.1481, 0.9115], ["Si", 0.1061, 0.0123, 0.8848], ["O", 0.8405, 0.9734, 0.919], ["O", 0.1074, 0.0715, 0.8078], ["O", 0.3139, 0.1365, 0.6479], ["O", 0.9029, 0.51, 0.9157], ["O", 0.6851, 0.8312, 0.9659], ["O", 0.4526, 0.356, 0.9163], ["O", 0.6176, 0.0953, 0.7279], ["Nb", 0.9726, 0.1612, 0.9378], ["Si", 0.7411, 0.4456, 0.8472], ["O", 0.347, 0.0662, 0.9208], ["Si", 0.0887, 0.6576, 0.6726], ["Si", 0.7254, 0.6323, 0.8066], ["O", 0.8546, 0.8256, 0.7015]]}, "structure_after_r2scan": {"lattice_angstrom": [[9.228, 5.328, 0.0], [-9.228, 5.328, 0.0], [0.0, 0.0, 44.785]], "sites_fractional": [["Si", 0.0027, 0.5024, 0.6125], ["Si", 0.1659, 0.8277, 0.6133], ["Si", 0.998, 0.0029, 0.6119], ["Si", 0.1637, 0.3323, 0.6118], ["Si", 0.3361, 0.6696, 0.6108], ["Si", 0.3291, 0.1601, 0.6121], ["Si", 0.4975, 0.4965, 0.612], ["Si", 0.6637, 0.8326, 0.6107], ["Si", 0.5001, 0.9982, 0.6102], ["Si", 0.6628, 0.3366, 0.6132], ["Si", 0.8319, 0.671, 0.6119], ["Si", 0.8313, 0.1681, 0.6107], ["C", 0.1673, 0.6659, 0.5975], ["C", 0.3308, 0.9957, 0.5983], ["C", 0.1663, 0.1667, 0.5979], ["C", 0.3318, 0.499, 0.599], ["C", 0.5002, 0.8333, 0.5956], ["C", 0.4956, 0.3297, 0.598], ["C", 0.6638, 0.6652, 0.5979], ["C", 0.8309, 0.9996, 0.5974], ["C", 0.6655, 0.1705, 0.5987], ["C", 0.8333, 0.5021, 0.5995], ["C", 0.0017, 0.8361, 0.5993], ["C", 0.999, 0.3352, 0.5975], ["Si", 0.1669, 0.6667, 0.5557], ["Si", 0.3323, 0.9985, 0.5559], ["Si", 0.1668, 0.1667, 0.5558], ["Si", 0.3328, 0.4995, 0.556], ["Si", 0.4999, 0.8331, 0.5547], ["Si", 0.499, 0.3323, 0.5559], ["Si", 0.6659, 0.6662, 0.5557], ["Si", 0.8328, 0.9996, 0.5555], ["Si", 0.6666, 0.1678, 0.5559], ["Si", 0.8332, 0.5001, 0.5564], ["Si", 0.0008, 0.8342, 0.5562], ["Si", 0.0, 0.3341, 0.5556], ["C", 0.1667, 0.5, 0.5418], ["C", 0.3333, 0.8333, 0.5418], ["C", 0.1667, 1.0, 0.5418], ["C", 0.3333, 0.3333, 0.5418], ["C", 0.5, 0.6667, 0.5418], ["C", 0.5, 0.1667, 0.5418], ["C", 0.6667, 0.5, 0.5418], ["C", 0.8333, 0.8333, 0.5418], ["C", 0.6667, 1.0, 0.5418], ["C", 0.8333, 0.3333, 0.5418], ["C", 0.0, 0.6667, 0.5418], ["C", 0.0, 0.1667, 0.5418], ["Si", 0.1667, 0.5, 0.4995], ["Si", 0.3333, 0.8333, 0.4995], ["Si", 0.1667, 1.0, 0.4995], ["Si", 0.3333, 0.3333, 0.4995], ["Si", 0.5, 0.6667, 0.4995], ["Si", 0.5, 0.1667, 0.4995], ["Si", 0.6667, 0.5, 0.4995], ["Si", 0.8333, 0.8333, 0.4995], ["Si", 0.6667, 1.0, 0.4995], ["Si", 0.8333, 0.3333, 0.4995], ["Si", 0.0, 0.6667, 0.4995], ["Si", 0.0, 0.1667, 0.4995], ["C", 0.1667, 0.6667, 0.4854], ["C", 0.3333, 0.0, 0.4854], ["C", 0.1667, 0.1667, 0.4854], ["C", 0.3333, 0.5, 0.4854], ["C", 0.5, 0.8333, 0.4854], ["C", 0.5, 0.3333, 0.4854], ["C", 0.6667, 0.6667, 0.4854], ["C", 0.8333, 0.0, 0.4854], ["C", 0.6667, 0.1667, 0.4854], ["C", 0.8333, 0.5, 0.4854], ["C", 0.0, 0.8333, 0.4854], ["C", 0.0, 0.3333, 0.4854], ["Si", 0.1667, 0.6667, 0.4432], ["Si", 0.3333, 0.0, 0.4432], ["Si", 0.1667, 0.1667, 0.4432], ["Si", 0.3333, 0.5, 0.4432], ["Si", 0.5, 0.8333, 0.4432], ["Si", 0.5, 0.3333, 0.4432], ["Si", 0.6667, 0.6667, 0.4432], ["Si", 0.8333, 0.0, 0.4432], ["Si", 0.6667, 0.1667, 0.4432], ["Si", 0.8333, 0.5, 0.4432], ["Si", 0.0, 0.8333, 0.4432], ["Si", 0.0, 0.3333, 0.4432], ["C", 1.0, 0.5, 0.4293], ["C", 0.1667, 0.8333, 0.4293], ["C", 0.0, 0.0, 0.4293], ["C", 0.1667, 0.3333, 0.4293], ["C", 0.3333, 0.6667, 0.4293], ["C", 0.3333, 0.1667, 0.4293], ["C", 0.5, 0.5, 0.4293], ["C", 0.6667, 0.8333, 0.4293], ["C", 0.5, 1.0, 0.4293], ["C", 0.6667, 0.3333, 0.4293], ["C", 0.8333, 0.6667, 0.4293], ["C", 0.8333, 0.1667, 0.4293], ["Si", 1.0, 0.5, 0.387], ["Si", 0.1667, 0.8333, 0.387], ["Si", 0.0, 0.0, 0.387], ["Si", 0.1667, 0.3333, 0.387], ["Si", 0.3333, 0.6667, 0.387], ["Si", 0.3333, 0.1667, 0.387], ["Si", 0.5, 0.5, 0.387], ["Si", 0.6667, 0.8333, 0.387], ["Si", 0.5, 1.0, 0.387], ["Si", 0.6667, 0.3333, 0.387], ["Si", 0.8333, 0.6667, 0.387], ["Si", 0.8333, 0.1667, 0.387], ["C", 0.1667, 0.6667, 0.3729], ["C", 0.3333, 0.0, 0.3729], ["C", 0.1667, 0.1667, 0.3729], ["C", 0.3333, 0.5, 0.3729], ["C", 0.5, 0.8333, 0.3729], ["C", 0.5, 0.3333, 0.3729], ["C", 0.6667, 0.6667, 0.3729], ["C", 0.8333, 0.0, 0.3729], ["C", 0.6667, 0.1667, 0.3729], ["C", 0.8333, 0.5, 0.3729], ["C", 0.0, 0.8333, 0.3729], ["C", 0.0, 0.3333, 0.3729], ["H", 0.1667, 0.6667, 0.349], ["H", 0.3333, 0.0, 0.349], ["H", 0.1667, 0.1667, 0.349], ["H", 0.3333, 0.5, 0.349], ["H", 0.5, 0.8333, 0.349], ["H", 0.5, 0.3333, 0.349], ["H", 0.6667, 0.6667, 0.349], ["H", 0.8333, 0.0, 0.349], ["H", 0.6667, 0.1667, 0.349], ["H", 0.8333, 0.5, 0.349], ["H", 0.0, 0.8333, 0.349], ["H", 0.0, 0.3333, 0.349], ["Si", 0.0024, 0.5003, 0.0023], ["Si", 0.1667, 0.838, 0.9987], ["Si", 0.0001, 0.0028, 0.0004], ["Si", 0.1611, 0.3287, 0.9988], ["Si", 0.3374, 0.6679, 0.0005], ["Si", 0.3317, 0.1711, 0.9997], ["Si", 0.499, 0.5009, 0.9992], ["Si", 0.6713, 0.8322, 0.0017], ["Si", 0.4988, 0.9947, 0.9996], ["Si", 0.6724, 0.3366, 0.9993], ["Si", 0.836, 0.6631, 0.9997], ["Si", 0.8322, 0.1642, 0.0015], ["C", 0.1703, 0.671, 0.0133], ["C", 0.3346, 0.0028, 0.0127], ["C", 0.1668, 0.1677, 0.0147], ["C", 0.3304, 0.4972, 0.0129], ["C", 0.5033, 0.8328, 0.0148], ["C", 0.5028, 0.3351, 0.0126], ["C", 0.6682, 0.6635, 0.0138], ["C", 0.8337, 0.9997, 0.0154], ["C", 0.6643, 0.1652, 0.0128], ["C", 0.8351, 0.4996, 0.0157], ["C", 0.9995, 0.8337, 0.0131], ["C", 0.9994, 0.3321, 0.0146], ["Si", 0.1675, 0.6681, 0.0559], ["Si", 0.3334, 0.0005, 0.0556], ["Si", 0.1665, 0.1671, 0.0562], ["Si", 0.3322, 0.4988, 0.0557], ["Si", 0.5007, 0.8334, 0.0565], ["Si", 0.5008, 0.3338, 0.0555], ["Si", 0.667, 0.6655, 0.056], ["Si", 0.8335, 1.0, 0.0567], ["Si", 0.6658, 0.1663, 0.0558], ["Si", 0.8331, 0.4998, 0.0568], ["Si", 0.9998, 0.8332, 0.0557], ["Si", 0.0001, 0.3327, 0.0564], ["C", 0.1667, 0.5, 0.0702], ["C", 0.3333, 0.8333, 0.0702], ["C", 0.1667, 1.0, 0.0702], ["C", 0.3333, 0.3333, 0.0702], ["C", 0.5, 0.6667, 0.0702], ["C", 0.5, 0.1667, 0.0702], ["C", 0.6667, 0.5, 0.0702], ["C", 0.8333, 0.8333, 0.0702], ["C", 0.6667, 1.0, 0.0702], ["C", 0.8333, 0.3333, 0.0702], ["C", 0.0, 0.6667, 0.0702], ["C", 0.0, 0.1667, 0.0702], ["Si", 0.1667, 0.5, 0.1124], ["Si", 0.3333, 0.8333, 0.1124], ["Si", 0.1667, 1.0, 0.1124], ["Si", 0.3333, 0.3333, 0.1124], ["Si", 0.5, 0.6667, 0.1124], ["Si", 0.5, 0.1667, 0.1124], ["Si", 0.6667, 0.5, 0.1124], ["Si", 0.8333, 0.8333, 0.1124], ["Si", 0.6667, 1.0, 0.1124], ["Si", 0.8333, 0.3333, 0.1124], ["Si", 0.0, 0.6667, 0.1124], ["Si", 0.0, 0.1667, 0.1124], ["C", 0.1667, 0.6667, 0.1265], ["C", 0.3333, 0.0, 0.1265], ["C", 0.1667, 0.1667, 0.1265], ["C", 0.3333, 0.5, 0.1265], ["C", 0.5, 0.8333, 0.1265], ["C", 0.5, 0.3333, 0.1265], ["C", 0.6667, 0.6667, 0.1265], ["C", 0.8333, 0.0, 0.1265], ["C", 0.6667, 0.1667, 0.1265], ["C", 0.8333, 0.5, 0.1265], ["C", 0.0, 0.8333, 0.1265], ["C", 0.0, 0.3333, 0.1265], ["Si", 0.1667, 0.6667, 0.1687], ["Si", 0.3333, 0.0, 0.1687], ["Si", 0.1667, 0.1667, 0.1687], ["Si", 0.3333, 0.5, 0.1687], ["Si", 0.5, 0.8333, 0.1687], ["Si", 0.5, 0.3333, 0.1687], ["Si", 0.6667, 0.6667, 0.1687], ["Si", 0.8333, 0.0, 0.1687], ["Si", 0.6667, 0.1667, 0.1687], ["Si", 0.8333, 0.5, 0.1687], ["Si", 0.0, 0.8333, 0.1687], ["Si", 0.0, 0.3333, 0.1687], ["C", 1.0, 0.5, 0.1826], ["C", 0.1667, 0.8333, 0.1826], ["C", 0.0, 0.0, 0.1826], ["C", 0.1667, 0.3333, 0.1826], ["C", 0.3333, 0.6667, 0.1826], ["C", 0.3333, 0.1667, 0.1826], ["C", 0.5, 0.5, 0.1826], ["C", 0.6667, 0.8333, 0.1826], ["C", 0.5, 1.0, 0.1826], ["C", 0.6667, 0.3333, 0.1826], ["C", 0.8333, 0.6667, 0.1826], ["C", 0.8333, 0.1667, 0.1826], ["Si", 1.0, 0.5, 0.2249], ["Si", 0.1667, 0.8333, 0.2249], ["Si", 0.0, 0.0, 0.2249], ["Si", 0.1667, 0.3333, 0.2249], ["Si", 0.3333, 0.6667, 0.2249], ["Si", 0.3333, 0.1667, 0.2249], ["Si", 0.5, 0.5, 0.2249], ["Si", 0.6667, 0.8333, 0.2249], ["Si", 0.5, 1.0, 0.2249], ["Si", 0.6667, 0.3333, 0.2249], ["Si", 0.8333, 0.6667, 0.2249], ["Si", 0.8333, 0.1667, 0.2249], ["C", 0.1667, 0.6667, 0.239], ["C", 0.3333, 0.0, 0.239], ["C", 0.1667, 0.1667, 0.239], ["C", 0.3333, 0.5, 0.239], ["C", 0.5, 0.8333, 0.239], ["C", 0.5, 0.3333, 0.239], ["C", 0.6667, 0.6667, 0.239], ["C", 0.8333, 0.0, 0.239], ["C", 0.6667, 0.1667, 0.239], ["C", 0.8333, 0.5, 0.239], ["C", 0.0, 0.8333, 0.239], ["C", 0.0, 0.3333, 0.239], ["H", 0.1667, 0.6667, 0.2629], ["H", 0.3333, 0.0, 0.2629], ["H", 0.1667, 0.1667, 0.2629], ["H", 0.3333, 0.5, 0.2629], ["H", 0.5, 0.8333, 0.2629], ["H", 0.5, 0.3333, 0.2629], ["H", 0.6667, 0.6667, 0.2629], ["H", 0.8333, 0.0, 0.2629], ["H", 0.6667, 0.1667, 0.2629], ["H", 0.8333, 0.5, 0.2629], ["H", 0.0, 0.8333, 0.2629], ["H", 0.0, 0.3333, 0.2629], ["O", 0.9552, 0.9411, 0.8679], ["Si", 0.4687, 0.9566, 0.7166], ["O", 0.4, 0.1934, 0.814], ["O", 0.3579, 0.6815, 0.9643], ["Si", 0.569, 0.4161, 0.6711], ["O", 0.8286, 0.6916, 0.6477], ["Si", 0.5035, 0.8377, 0.6604], ["Si", 0.2194, 0.8917, 0.9278], ["O", 0.6126, 0.8092, 0.7463], ["O", 0.411, 0.5744, 0.8425], ["O", 0.585, 0.5938, 0.7861], ["Si", 0.8308, 0.6805, 0.6836], ["O", 0.9973, 0.0216, 0.9647], ["O", 0.6577, 0.5232, 0.8365], ["O", 0.8352, 0.1555, 0.9649], ["O", 0.1898, 0.6473, 0.6984], ["Si", 0.8565, 0.5007, 0.9502], ["Nb", 0.9964, 0.0117, 0.7141], ["Nb", 0.4841, 0.6828, 0.7693], ["Si", 0.7099, 0.1828, 0.7575], ["O", 0.6489, 0.3499, 0.6498], ["O", 0.4062, 0.8095, 0.8674], ["O", 0.5529, 0.8353, 0.92], ["O", 0.4548, 0.7971, 0.7975], ["Si", 0.8908, 0.3806, 0.8917], ["O", 0.813, 0.1263, 0.7703], ["Si", 0.9173, 0.5048, 0.7724], ["Si", 0.4932, 0.5135, 0.9271], ["O", 0.9179, 0.2633, 0.91], ["O", 0.3945, 0.0243, 0.6951], ["Nb", 0.3609, 0.8391, 0.8282], ["O", 0.6767, 0.8122, 0.8634], ["O", 0.1831, 0.0689, 0.7012], ["Si", 0.8243, 0.8969, 0.8442], ["Nb", 0.9718, 0.1235, 0.7932], ["O", 0.0941, 0.3029, 0.7958], ["O", 0.1385, 0.3125, 0.6484], ["O", 0.1657, 0.8558, 0.9623], ["O", 0.81, 0.3601, 0.7529], ["O", 0.2944, 0.7969, 0.9209], ["O", 0.3012, 0.5891, 0.7471], ["O", 0.6442, 0.8319, 0.6473], ["O", 0.9975, 0.0316, 0.7529], ["O", 0.9739, 0.4582, 0.8017], ["Si", 0.323, 0.1937, 0.9281], ["O", 0.6533, 0.6595, 0.9185], ["O", 0.5686, 0.1459, 0.7775], ["O", 0.1885, 0.6532, 0.8315], ["O", 0.0625, 0.6154, 0.7523], ["O", 0.5069, 0.9805, 0.6461], ["Si", 0.2404, 0.0629, 0.8241], ["O", 0.0928, 0.8675, 0.9047], ["O", 0.3595, 0.6931, 0.6472], ["O", 0.8458, 0.6405, 0.9631], ["O", 0.237, 0.9111, 0.8164], ["O", 0.4975, 0.4835, 0.6485], ["O", 0.1304, 0.3077, 0.9622], ["O", 0.6798, 0.542, 0.6932], ["Si", 0.6962, 0.8245, 0.9301], ["O", 0.9919, 0.029, 0.6485], ["Si", 0.542, 0.1742, 0.8115], ["O", 0.8481, 0.1736, 0.6472], ["O", 0.7046, 0.3601, 0.9627], ["O", 0.6912, 0.3159, 0.8207], ["O", 0.5038, 0.8527, 0.6955], ["O", 0.3861, 0.5465, 0.9076], ["Si", 0.3378, 0.1281, 0.684], ["O", 0.5128, 0.0383, 0.8321], ["O", 0.7351, 0.3455, 0.8762], ["O", 0.9736, 0.1607, 0.6966], ["O", 0.2329, 0.0711, 0.8607], ["O", 0.8174, 0.7896, 0.8171], ["Si", 0.0266, 0.526, 0.8349], ["O", 0.1595, 0.8015, 0.65], ["O", 0.9074, 0.5729, 0.8439], ["O", 0.4496, 0.2946, 0.6928], ["O", 0.3188, 0.1921, 0.964], ["O", 0.9642, 0.6579, 0.6917], ["O", 0.4882, 0.9667, 0.9631], ["O", 0.0215, 0.5184, 0.6491], ["Si", 0.2164, 0.6705, 0.7348], ["O", 0.3372, 0.8457, 0.739], ["O", 0.0086, 0.4259, 0.8643], ["O", 0.8273, 0.5849, 0.7838], ["Nb", 0.4779, 0.6815, 0.8735], ["O", 0.491, 0.5068, 0.963], ["O", 0.9931, 0.5, 0.9661], ["Si", 0.4261, 0.821, 0.9423], ["Si", 0.9893, 0.1745, 0.6607], ["O", 0.852, 0.0453, 0.8287], ["O", 0.1578, 0.1405, 0.9113], ["Si", 0.1048, 0.0026, 0.8851], ["O", 0.8386, 0.9676, 0.9191], ["O", 0.1067, 0.0613, 0.8082], ["O", 0.3162, 0.1351, 0.6483], ["O", 0.8968, 0.5016, 0.9156], ["O", 0.6844, 0.8265, 0.9658], ["O", 0.4515, 0.3491, 0.9167], ["O", 0.6222, 0.0896, 0.7276], ["Nb", 0.9704, 0.1561, 0.9382], ["Si", 0.7412, 0.4372, 0.8464], ["O", 0.3458, 0.0589, 0.9206], ["Si", 0.091, 0.6567, 0.6722], ["Si", 0.7257, 0.6222, 0.8057], ["O", 0.8576, 0.825, 0.7011]]}, "definitions": "The barrier for holes is the channel's valence edge less the insulator's, and that for electrons is the insulator's conduction edge less the channel's. By our own rule, the glass's valence edge passes over one filled level for every 20 anions, which in oxides usually puts it 0.2 to 0.7 eV under the highest, and with nitrogen can put it further. Its conduction edge passes over up to as many empty levels that are spread over fewer than ten atoms.", "run_times": ["r²SCAN and HSE06 on the channel's crystal (8 atoms): 8 s on 16 vCPUs (Intel Xeon).", "melt, quench and vibrations of the glass with PET-MAD, 6 runs (124 atoms): 2,899 to 3,081 s each on 4 vCPUs (AMD EPYC).", "r²SCAN relaxation of the glass in the DFT code, 6 runs (124 atoms): 140 to 520 s each on 16 vCPUs (AMD EPYC, Intel Xeon).", "levels of the glass in the DFT code, once with HSE06 and twice with dielectric-dependent PBE0, 6 runs (124 atoms): 265 to 949 s each on 16 vCPUs (AMD EPYC, Intel Xeon).", "melt and quench of the insulator on the channel with PET-MAD, 10 runs (273 atoms): 760 to 2,359 s each on 16 vCPUs (AMD EPYC, Intel Xeon).", "r²SCAN relaxation of the stack in the DFT code, 10 runs (369 atoms): 163 to 709 s each on 16 vCPUs (AMD EPYC, Intel Xeon)."]}